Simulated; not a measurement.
{"material": "Fm-3m TaN(100) on P-3m1 ZrTe₂(0001)", "family": "joints between two conductors", "design": {"substrate": "ZrTe2", "film": "TaN Fm-3m", "fit": 1}, "method": "One abrupt interface between two stoichiometric slabs in vacuum, at 0 K, with the film strained to the substrate. Indices are on the axes of each space group's standard setting. Each crystal was relaxed beforehand in r²SCAN+rVV10 in VASP. The learned potential PET-MAD ranked its faces and endings, and with D3 chose the arrangement, and but for magnetic metals and some other magnets set the film's thinning and inner displacements and each slab's far face, which DFT holds as they are. r²SCAN+rVV10 in our DFT code (PAW, 480 eV, dipole correction) relaxed up to 6 Å on each side of the interface, and the same atoms of each slab alone, for up to three pairs of endings. The values are those of the pair with the highest work of separation less the cost of its two cuts, which is the potential's less what the bare slabs gain in DFT.", "check_against_measurements": {"summary": "The works were compared with published values for 30 pairs. The 6 pairs of solid elements, whose values rest on estimated surface energies, were 0.27 J/m² off (root mean square), but the 24 of a metal on a carbide, nitride or boride, mostly measured as liquid drops and then raised by 28% (the median by which the solid metals' calculated surface energies exceed their liquids' measured surface tensions), were 1.3 J/m² too high on average, and their differences hardly beat predicting none (1.15 against 1.26 J/m²). The work functions of 41 faces, nearly all of elements, were 0.31 eV off, and 0.11 eV too low on average. Works between other compounds, and the distance, are unchecked. About a fifth of the library was added after this comparison: most of its magnets, ordered alloys and semimetals, every crystal of over 24 atoms, and those with Pr, Nd or a noble gas.", "properties": {"work of separation": {"bar": "missed, with an error in a change of 1.18 J/m², against a bar of 0.45 and 1.44 for predicting no change", "least_change_taken_as_resolved": "1.45 J/m²"}, "contact potential": {"bar": "missed, with an error in a change of 0.41 eV, against a bar of 0.30 and 0.82 for predicting no change", "least_change_taken_as_resolved": "0.45 eV"}}}, "warnings": ["Nothing tests how far the two crystals would react in time, or whether this interface could be grown. Other faces, endings or oxygen contents can give very different values."], "caution": "Some of these results are doubtful; see the notes after them.", "substrate": {"formula": "ZrTe2", "space_group": "P-3m1", "lattice_lengths_A": [3.989, 3.989, 6.779], "face": "(0001)", "cells_in_the_ending": 1, "outer_planes_before_relaxing": "Te, Zr at 1.8 Å", "on_the_relaxed_bare_face": "each element's outermost atom lies at a depth of 0.0 Å for Te and 1.8 Å for Zr", "bare_work_function_eV": 5.01}, "film": {"formula": "TaN", "space_group": "Fm-3m", "lattice_lengths_A": [4.389, 4.389, 4.389], "face": "(100)", "cells_in_the_ending": 1, "outer_planes_before_relaxing": "TaN, TaN at 2.2 Å", "on_the_relaxed_bare_face": "each element's outermost atom lies at a depth of 0.0 Å for N and 0.4 Å for Ta", "note": "The lattice lengths are the unstrained crystal's, and the bare levels the strained film's.", "bare_work_function_eV": 3.28}, "fit": "15 cells of TaN(100) on 10 of ZrTe₂(0001), with [01-3] along [1-100], in 137.8 Å² and 240 atoms; the film is strained by −0.4% and −4.2% in the plane and +1.4% along its normal", "values": {"work_of_separation_J_per_m2": 1.08, "shortest_distance_across_A": 2.95, "contact_potential_eV": -1.73}, "standard_errors": {}, "definitions": {"work_of_separation_J_per_m2": "The energy to part the interface into two relaxed slabs, with the film still strained.", "shortest_distance_across_A": "The shortest distance between an atom of the substrate and one of the film.", "contact_potential_eV": "The film's work function less the substrate's, on the bare faces that join."}, "search": ["the learned potential PET-MAD, with D3's dispersion, relaxed 32 placings, and has a work of separation of 0.91 J/m² for this one", "ZrTe₂ ends, before relaxing and in one cell of its face, in Te, Zr at 1.8 Å", "TaN ends, before relaxing and in one cell of its face, in TaN, TaN at 2.2 Å"], "other_endings": [], "bonding": "shortest distance across 2.95 Å (Ta–Te, the film's atom first); contacts within 1.17 times their covalent radii and 0.7 Å of both atoms' shortest: Ta–Te 7.3 per nm² at 2.95–3.59 Å", "structure": {"cell_A": [[0.0, 6.908, 0.0], [-19.943, 0.0, 0.0], [0.0, 0.0, 38.4]], "symbols": "Te Zr Te Te Zr Te Te Zr Te Te Zr Te Te Zr Te Te Zr Te Te Zr Te Te Zr Te Te Zr Te Te Zr Te Te Zr Te Te Zr Te Te Zr Te Te Zr Te Te Zr Te Te Zr Te Te Zr Te Te Zr Te Te Zr Te Te Zr Te Ta N Ta N Ta N Ta N Ta N Ta N Ta N Ta N Ta N Ta N Ta N Ta N Ta N Ta N Ta N Ta N Ta N Ta N Ta N Ta N Ta N Ta N Ta N Ta N Ta N Ta N Ta N Ta N Ta N Ta N Ta N Ta N Ta N Ta N Ta N Ta N Ta N Ta N Ta N Ta N Ta N Ta N Ta N Ta N Ta N Ta N Ta N Ta N Ta N Ta N Ta N Ta N Ta N Ta N Ta N Ta N Ta N Ta N Ta N Ta N Ta N Ta N Ta N Ta N Ta N Ta N Ta N Ta N Ta N Ta N Ta N Ta N Ta N Ta N Ta N Ta N Ta N Ta N Ta N Ta N Ta N Ta N Ta N Ta N Ta N Ta N Ta N Ta N Ta N Ta N", "substrate_atoms": 60, "positions_from_the_learned_potential_A": [[-13.97, 1.15, 6.82], [-15.97, 6.89, 8.59], [-15.97, 2.3, 10.35], [-13.91, 1.06, 13.53], [-15.83, 6.77, 15.3], [-15.79, 2.12, 17.16], [-15.96, 4.6, 6.82], [-17.96, 3.44, 8.59], [-17.96, 5.75, 10.35], [-15.94, 4.47, 13.59], [-17.87, 3.36, 15.41], [-17.79, 5.73, 17.16], [-9.98, 1.15, 6.82], [-11.98, 6.89, 8.59], [-11.98, 2.3, 10.35], [-10.02, 1.15, 13.52], [-11.95, 6.88, 15.35], [-11.85, 2.33, 17.14], [-11.97, 4.6, 6.82], [-13.97, 3.44, 8.59], [-13.97, 5.75, 10.35], [-11.96, 4.6, 13.53], [-13.86, 3.33, 15.29], [-13.89, 5.57, 17.12], [-5.99, 1.15, 6.82], [-7.99, 6.89, 8.59], [-7.99, 2.3, 10.35], [-6.03, 1.27, 13.58], [-8.04, 0.04, 15.25], [-8.11, 2.25, 17.14], [-7.98, 4.6, 6.82], [-9.98, 3.44, 8.59], [-9.98, 5.75, 10.35], [-8.0, 4.65, 13.52], [-9.96, 3.46, 15.25], [-9.96, 5.73, 17.12], [-2.0, 1.15, 6.82], [-4.0, 6.89, 8.59], [-4.0, 2.3, 10.35], [-1.97, 1.13, 13.65], [-4.08, 0.09, 15.31], [-4.13, 2.42, 17.16], [-3.99, 4.6, 6.82], [-6.0, 3.44, 8.59], [-5.99, 5.75, 10.35], [-4.06, 4.65, 13.63], [-6.12, 3.56, 15.39], [-6.07, 5.96, 17.15], [-17.95, 1.15, 6.82], [-0.01, 6.89, 8.59], [-0.01, 2.3, 10.35], [-17.94, 1.06, 13.68], [-0.0, 6.86, 15.46], [-0.04, 2.32, 17.14], [-0.01, 4.6, 6.82], [-2.01, 3.44, 8.59], [-2.01, 5.75, 10.35], [-19.91, 4.57, 13.7], [-2.07, 3.46, 15.34], [-2.19, 5.74, 17.15], [-18.58, 4.95, 31.2], [-17.91, 2.88, 31.58], [-17.91, 2.93, 29.26], [-18.58, 5.01, 28.99], [-18.57, 4.97, 26.73], [-17.91, 2.89, 27.01], [-17.89, 2.92, 24.77], [-18.58, 5.0, 24.46], [-18.59, 5.04, 22.26], [-17.91, 2.95, 22.51], [-17.9, 2.94, 20.27], [-18.62, 4.96, 20.04], [-1.29, 6.34, 31.2], [-0.63, 4.26, 31.58], [-0.63, 4.31, 29.26], [-1.29, 6.39, 28.99], [-1.29, 6.35, 26.73], [-0.62, 4.27, 27.01], [-0.65, 4.31, 24.78], [-1.29, 6.38, 24.45], [-1.28, 6.34, 22.25], [-0.64, 4.29, 22.53], [-0.65, 4.29, 20.29], [-1.24, 6.39, 20.03], [-19.91, 2.19, 31.2], [-19.24, 0.12, 31.58], [-19.24, 0.17, 29.26], [-19.9, 2.24, 28.99], [-19.9, 2.2, 26.73], [-19.23, 0.13, 27.01], [-19.24, 0.18, 24.77], [-19.91, 2.25, 24.48], [-19.92, 2.25, 22.3], [-19.24, 0.2, 22.53], [-19.22, 0.14, 20.3], [-19.9, 2.21, 20.13], [-5.28, 4.95, 31.2], [-4.62, 2.88, 31.58], [-4.62, 2.93, 29.26], [-5.28, 5.01, 28.99], [-5.28, 4.97, 26.73], [-4.61, 2.89, 27.01], [-4.63, 2.93, 24.76], [-5.29, 5.0, 24.42], [-5.27, 5.0, 22.19], [-4.64, 2.95, 22.48], [-4.55, 2.8, 20.14], [-5.22, 4.85, 19.96], [-3.95, 0.81, 31.2], [-3.29, 5.65, 31.58], [-3.29, 5.7, 29.26], [-3.95, 0.86, 28.99], [-3.95, 0.82, 26.73], [-3.28, 5.65, 27.01], [-3.3, 5.69, 24.76], [-3.97, 0.86, 24.42], [-3.98, 0.87, 22.19], [-3.29, 5.7, 22.48], [-3.21, 5.62, 20.2], [-3.92, 0.71, 19.92], [-2.62, 3.57, 31.2], [-1.96, 1.5, 31.58], [-1.96, 1.55, 29.26], [-2.62, 3.63, 28.99], [-2.62, 3.59, 26.73], [-1.95, 1.51, 27.01], [-1.97, 1.53, 24.77], [-2.64, 3.61, 24.43], [-2.64, 3.59, 22.21], [-1.96, 1.51, 22.51], [-1.96, 1.52, 20.27], [-2.57, 3.55, 19.92], [-7.94, 6.34, 31.2], [-7.28, 4.26, 31.58], [-7.28, 4.31, 29.26], [-7.94, 6.39, 28.99], [-7.94, 6.35, 26.73], [-7.27, 4.27, 27.01], [-7.28, 4.3, 24.75], [-7.95, 6.38, 24.41], [-7.96, 6.39, 22.16], [-7.28, 4.29, 22.45], [-7.27, 4.29, 20.2], [-7.94, 6.38, 19.9], [-6.61, 2.19, 31.2], [-5.95, 0.12, 31.58], [-5.95, 0.17, 29.26], [-6.61, 2.24, 28.99], [-6.61, 2.2, 26.73], [-5.94, 0.13, 27.01], [-5.95, 0.14, 24.75], [-6.62, 2.22, 24.42], [-6.59, 2.19, 22.18], [-5.96, 0.14, 22.47], [-5.92, 6.9, 20.16], [-6.55, 2.17, 19.95], [-11.93, 4.95, 31.2], [-11.26, 2.88, 31.58], [-11.26, 2.93, 29.26], [-11.93, 5.01, 28.99], [-11.92, 4.97, 26.73], [-11.26, 2.89, 27.01], [-11.25, 2.91, 24.75], [-11.92, 4.99, 24.4], [-11.91, 4.98, 22.16], [-11.26, 2.89, 22.45], [-11.31, 2.9, 20.13], [-11.94, 5.01, 19.9], [-10.6, 0.81, 31.2], [-9.93, 5.65, 31.58], [-9.93, 5.7, 29.26], [-10.6, 0.86, 28.99], [-10.59, 0.82, 26.73], [-9.93, 5.65, 27.01], [-9.94, 5.69, 24.75], [-10.6, 0.85, 24.39], [-10.57, 0.83, 22.15], [-9.93, 5.68, 22.47], [-9.94, 5.7, 20.11], [-10.6, 0.87, 19.89], [-9.27, 3.57, 31.2], [-8.6, 1.5, 31.58], [-8.6, 1.55, 29.26], [-9.27, 3.63, 28.99], [-9.26, 3.59, 26.73], [-8.6, 1.51, 27.01], [-8.62, 1.56, 24.75], [-9.28, 3.63, 24.4], [-9.29, 3.62, 22.15], [-8.6, 1.56, 22.45], [-8.58, 1.6, 20.13], [-9.29, 3.63, 19.89], [-14.59, 6.34, 31.2], [-13.92, 4.26, 31.58], [-13.92, 4.31, 29.26], [-14.59, 6.39, 28.99], [-14.58, 6.35, 26.73], [-13.92, 4.27, 27.01], [-13.92, 4.33, 24.76], [-14.59, 6.4, 24.42], [-14.6, 6.38, 22.2], [-13.91, 4.32, 22.47], [-13.96, 4.47, 20.18], [-14.66, 6.53, 19.97], [-13.26, 2.19, 31.2], [-12.59, 0.12, 31.58], [-12.59, 0.17, 29.26], [-13.26, 2.24, 28.99], [-13.25, 2.2, 26.73], [-12.59, 0.13, 27.01], [-12.58, 0.16, 24.75], [-13.26, 2.25, 24.42], [-13.28, 2.27, 22.18], [-12.59, 0.17, 22.46], [-12.61, 0.18, 20.21], [-13.32, 2.3, 19.96], [-17.25, 0.81, 31.2], [-16.58, 5.65, 31.58], [-16.58, 5.7, 29.26], [-17.25, 0.86, 28.99], [-17.24, 0.82, 26.73], [-16.58, 5.65, 27.01], [-16.57, 5.68, 24.76], [-17.24, 0.84, 24.43], [-17.22, 0.86, 22.21], [-16.58, 5.66, 22.49], [-16.66, 5.77, 20.21], [-17.3, 0.91, 19.94], [-15.92, 3.57, 31.2], [-15.25, 1.5, 31.58], [-15.25, 1.55, 29.26], [-15.92, 3.63, 28.99], [-15.91, 3.59, 26.73], [-15.25, 1.51, 27.01], [-15.25, 1.56, 24.76], [-15.9, 3.62, 24.42], [-15.89, 3.59, 22.19], [-15.23, 1.52, 22.49], [-15.33, 1.69, 20.15], [-15.95, 3.77, 19.93]], "relaxed_positions_A": [[-13.97, 1.15, 6.82], [-15.97, 6.89, 8.59], [-15.97, 2.3, 10.35], [-13.94, 1.07, 13.48], [-15.83, 6.76, 15.26], [-15.78, 2.12, 17.11], [-15.96, 4.6, 6.82], [-17.96, 3.44, 8.59], [-17.96, 5.75, 10.35], [-15.97, 4.49, 13.55], [-17.85, 3.34, 15.43], [-17.75, 5.7, 17.18], [-9.98, 1.15, 6.82], [-11.98, 6.89, 8.59], [-11.98, 2.3, 10.35], [-10.03, 1.16, 13.43], [-11.93, 6.85, 15.26], [-11.85, 2.31, 17.01], [-11.97, 4.6, 6.82], [-13.97, 3.44, 8.59], [-13.97, 5.75, 10.35], [-11.99, 4.61, 13.45], [-13.87, 3.32, 15.21], [-13.88, 5.57, 17.07], [-5.99, 1.15, 6.82], [-7.99, 6.89, 8.59], [-7.99, 2.3, 10.35], [-5.99, 1.27, 13.54], [-8.04, 0.03, 15.16], [-8.09, 2.25, 17.0], [-7.98, 4.6, 6.82], [-9.98, 3.44, 8.59], [-9.98, 5.75, 10.35], [-7.97, 4.65, 13.44], [-9.97, 3.45, 15.15], [-9.94, 5.72, 17.01], [-2.0, 1.15, 6.82], [-4.0, 6.89, 8.59], [-4.0, 2.3, 10.35], [-1.95, 1.16, 13.68], [-4.07, 0.12, 15.32], [-4.12, 2.44, 17.13], [-3.99, 4.6, 6.82], [-6.0, 3.44, 8.59], [-5.99, 5.75, 10.35], [-4.0, 4.69, 13.61], [-6.09, 3.58, 15.31], [-6.09, 5.91, 17.1], [-17.95, 1.15, 6.82], [-0.01, 6.89, 8.59], [-0.01, 2.3, 10.35], [-17.95, 1.08, 13.68], [0.01, 6.85, 15.48], [-0.03, 2.3, 17.15], [-0.01, 4.6, 6.82], [-2.01, 3.44, 8.59], [-2.01, 5.75, 10.35], [-19.89, 4.59, 13.73], [-2.05, 3.49, 15.37], [-2.17, 5.76, 17.19], [-18.58, 5.07, 31.32], [-17.92, 3.0, 31.7], [-17.92, 3.05, 29.38], [-18.58, 5.13, 29.11], [-18.58, 5.09, 26.85], [-17.91, 3.01, 27.12], [-17.86, 2.99, 24.87], [-18.57, 5.06, 24.54], [-18.56, 5.15, 22.3], [-17.84, 3.08, 22.5], [-17.94, 2.97, 20.32], [-18.64, 5.02, 20.06], [-1.3, 6.46, 31.32], [-0.63, 4.38, 31.7], [-0.63, 4.43, 29.38], [-1.3, 6.51, 29.11], [-1.29, 6.47, 26.85], [-0.63, 4.39, 27.12], [-0.67, 4.43, 24.89], [-1.3, 6.5, 24.54], [-1.33, 6.41, 22.31], [-0.63, 4.39, 22.61], [-0.68, 4.42, 20.39], [-1.24, 6.51, 20.05], [-19.91, 2.31, 31.32], [-19.25, 0.24, 31.7], [-19.25, 0.29, 29.38], [-19.91, 2.36, 29.11], [-19.91, 2.32, 26.85], [-19.24, 0.25, 27.12], [-19.19, 0.26, 24.87], [-19.91, 2.34, 24.58], [-19.93, 2.35, 22.36], [-19.24, 0.3, 22.58], [-19.21, 0.23, 20.37], [-19.92, 2.32, 20.14], [-5.29, 5.07, 31.32], [-4.62, 3.0, 31.7], [-4.62, 3.05, 29.38], [-5.29, 5.13, 29.11], [-5.28, 5.09, 26.85], [-4.62, 3.01, 27.12], [-4.66, 3.04, 24.84], [-5.35, 5.1, 24.48], [-5.42, 5.3, 22.16], [-4.73, 3.09, 22.4], [-4.52, 2.88, 20.11], [-5.25, 4.97, 20.05], [-3.96, 0.93, 31.32], [-3.29, 5.77, 31.7], [-3.29, 5.81, 29.38], [-3.96, 0.98, 29.11], [-3.95, 0.94, 26.85], [-3.29, 5.77, 27.12], [-3.35, 5.79, 24.84], [-4.0, 0.96, 24.47], [-4.13, 0.93, 22.17], [-3.37, 5.75, 22.49], [-3.22, 5.76, 20.21], [-3.88, 0.85, 19.87], [-2.63, 3.69, 31.32], [-1.96, 1.62, 31.7], [-1.96, 1.67, 29.38], [-2.63, 3.74, 29.11], [-2.62, 3.7, 26.85], [-1.96, 1.63, 27.12], [-2.01, 1.65, 24.87], [-2.66, 3.72, 24.46], [-2.66, 3.64, 22.24], [-2.05, 1.56, 22.54], [-1.94, 1.65, 20.35], [-2.58, 3.69, 19.94], [-7.95, 6.46, 31.32], [-7.28, 4.38, 31.7], [-7.28, 4.43, 29.38], [-7.95, 6.51, 29.11], [-7.94, 6.47, 26.85], [-7.28, 4.39, 27.12], [-7.32, 4.41, 24.89], [-7.99, 6.48, 24.47], [-7.95, 6.61, 22.07], [-7.34, 4.4, 22.26], [-7.3, 4.37, 20.11], [-7.95, 6.43, 19.82], [-6.62, 2.31, 31.32], [-5.95, 0.24, 31.7], [-5.95, 0.29, 29.38], [-6.62, 2.36, 29.11], [-6.61, 2.32, 26.85], [-5.95, 0.25, 27.12], [-6.01, 0.3, 24.88], [-6.65, 2.38, 24.48], [-6.69, 2.21, 22.1], [-6.04, 0.31, 22.83], [-5.92, 7.09, 19.96], [-6.57, 2.34, 19.87], [-11.93, 5.07, 31.32], [-11.27, 3.0, 31.7], [-11.27, 3.05, 29.38], [-11.93, 5.13, 29.11], [-11.93, 5.09, 26.85], [-11.26, 3.01, 27.12], [-11.24, 3.02, 24.82], [-11.91, 5.12, 24.44], [-11.94, 4.97, 22.07], [-11.24, 3.01, 22.74], [-11.29, 3.0, 19.86], [-11.96, 5.15, 19.79], [-10.6, 0.93, 31.32], [-9.94, 5.77, 31.7], [-9.94, 5.81, 29.38], [-10.6, 0.98, 29.11], [-10.6, 0.94, 26.85], [-9.93, 5.77, 27.12], [-9.94, 5.78, 24.86], [-10.63, 0.91, 24.45], [-10.58, 1.05, 22.02], [-9.95, 5.81, 22.28], [-9.94, 5.72, 19.96], [-10.59, 0.9, 19.76], [-9.28, 3.69, 31.32], [-8.61, 1.62, 31.7], [-8.61, 1.67, 29.38], [-9.27, 3.74, 29.11], [-9.27, 3.7, 26.85], [-8.6, 1.63, 27.12], [-8.66, 1.68, 24.82], [-9.27, 3.77, 24.39], [-9.33, 3.66, 22.02], [-8.66, 1.68, 22.72], [-8.61, 1.66, 19.87], [-9.28, 3.71, 19.7], [-14.59, 6.46, 31.32], [-13.93, 4.38, 31.7], [-13.93, 4.43, 29.38], [-14.59, 6.51, 29.11], [-14.59, 6.47, 26.85], [-13.92, 4.39, 27.12], [-13.88, 4.38, 24.87], [-14.54, 6.47, 24.45], [-14.48, 6.27, 22.14], [-13.86, 4.35, 22.81], [-13.97, 4.46, 19.94], [-14.62, 6.57, 20.01], [-13.26, 2.31, 31.32], [-12.6, 0.24, 31.7], [-12.6, 0.29, 29.38], [-13.26, 2.36, 29.11], [-13.26, 2.32, 26.85], [-12.59, 0.25, 27.12], [-12.58, 0.25, 24.9], [-13.24, 2.29, 24.49], [-13.2, 2.45, 22.08], [-12.56, 0.26, 22.23], [-12.58, 0.31, 20.09], [-13.33, 2.31, 19.86], [-17.25, 0.93, 31.32], [-16.59, 5.77, 31.7], [-16.59, 5.81, 29.38], [-17.25, 0.98, 29.11], [-17.25, 0.94, 26.85], [-16.58, 5.77, 27.12], [-16.54, 5.82, 24.84], [-17.22, 0.95, 24.39], [-17.19, 1.0, 22.19], [-16.53, 5.8, 22.49], [-16.68, 5.83, 20.19], [-17.33, 0.96, 19.86], [-15.92, 3.69, 31.32], [-15.26, 1.62, 31.7], [-15.26, 1.67, 29.38], [-15.92, 3.74, 29.11], [-15.92, 3.7, 26.85], [-15.25, 1.63, 27.12], [-15.23, 1.62, 24.83], [-15.89, 3.71, 24.49], [-15.76, 3.72, 22.15], [-15.15, 1.58, 22.43], [-15.38, 1.73, 20.09], [-16.01, 3.8, 19.87]], "largest_force_eV_per_A": 0.075}, "notes_on_the_results": {"warnings": ["ZrTe₂ has few states at its Fermi level, which its faces, strain or doping can therefore move, and it's calculated without spin–orbit coupling."]}, "run_times": ["structure search with the learned potential PET-MAD and D3 (240 atoms): 400 s on 16 vCPUs (AMD EPYC).", "r²SCAN+rVV10 relaxation of a slab in our DFT code, 5 runs (60 to 240 atoms): 49 to 3,350 s each on 16 vCPUs (AMD EPYC, Intel Xeon).", "r²SCAN+rVV10 single point of a slab in our DFT code, 2 runs (180 to 240 atoms): 140 to 554 s each on 60 vCPUs (AMD EPYC, Intel Xeon).", "r²SCAN+rVV10 single point of a slab in our DFT code (60 atoms): 35 s on 16 vCPUs (AMD EPYC)."]}